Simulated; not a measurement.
{"property": "capture of carriers at a defect's level", "host": "diamond", "formula": "C", "space_group": "Fd-3m", "defect": "As on a site of C next to O on a site of C", "symbol": "As_C–O_C", "level": "(0/-1)", "series": ["Capture at the levels of As_C–O_C in diamond", "Capture at the (0/-1) level of As_C in diamond, alone and with a neighbouring defect", "Capture at the (0/-1) level of O_C in diamond, alone and with a neighbouring defect"], "method": "Every value is calculated by DFT, and not measured, in our plane-wave PAW DFT code. Each is under its method's name: the screened hybrid HSE06; DD-r²SCAN, which is r²SCAN with a share of 1/ε∞ = 0.173 of unscreened exact exchange; the middle-range hybrid HISS; or plain r²SCAN, whose gap is too narrow. The cell has 216 sites, on r²SCAN's lattice, with a shifted 2×2×2 k-mesh and smooth cutoffs centred on 510 eV (HSE06 and HISS) and 540 eV (DD-r²SCAN and r²SCAN). Each charge's start came from a search of many sites, shapes and spins in r²SCAN and HSE06, on an earlier build, or from further HSE06 relaxations that bettered it. HSE06 relaxed those starts. To find two states that a downhill path joins, one charge's structure is then given the other charge and relaxed. Each method relaxed both states at those spins, and followed each along the line through the minima, with closed shells kept unpolarised. Lower electronic states were searched for at both minima's structures, and not at the other points. The points take a looser SCF tolerance than the default, which moved a test's energy by under 0.2 meV. Where the carrier leaves its orbital on the defect, the difference of the two curves is extended as a straight line. Levels have Kumagai and Oba's correction (Phys. Rev. B 89, 195205), and count from that method's own band edges. Cross-sections follow Alkauskas, Yan and Van de Walle (Phys. Rev. B 90, 075202), on each method's anharmonic curves. All take HSE06's electron–phonon coupling with the bands within 26 meV of the edge, uncorrected for the cell's charge, and a point charge's Sommerfeld factor at HSE06's harmonic mean mass. That analysis is by our own code. There is no spin–orbit coupling, dispersion term, vibrational entropy or narrowing of the gap by vibrations.", "lab_check": {"result": "This kind missed most of the marks that were set before it was compared with measurements. Only its levels passed. The figures are HSE06's, mostly for Si, Ge and GaN, and no gate oxide or silicon nitride was checked.", "levels": "Passed in HSE06 and DD-r²SCAN, and missed in the other two. 55 of 57 were found, and missed by 0.13 eV on average (10% of the gap), and by up to 0.67. DD-r²SCAN's missed by 0.13, HISS's by 0.18 and r²SCAN's by 0.28. Differences within a host missed by 0.14 eV, which is 90% of their mean size, though those over 0.2 eV had the right sign in 93% of pairs. The only three in oxides (Ga₂O₃ and ZnO) were all about 0.4 eV too shallow (34 to 71% of their depth). HSE06's gaps of GaN and AlN are 8% too narrow, and the other hybrids' 5 to 16% too wide. Oxides' gaps may be further off.", "relaxation_energies": "Missed. 20 were too large by 0.17 eV on average (53% of the measured mean), as an offset and not a factor, and the other hybrids' were larger still. In GaN about 0.07 eV of that comes from how the measured ones are defined. Changes within a host were good to 28%, and those over 0.1 eV had the right sign in 96% of pairs. Ten phonon energies were 37% too low, largely as they leave out the ions beyond the cell.", "light": "Missed. All 16 energies were too low, by 0.45 eV on average (17%; DD-r²SCAN's missed by 12% and HISS's by 11%) and by up to 1.3 in ZnO, though changes over 0.2 eV within a host all had the right sign. Ten widths in GaN were within 11% on average, but their order was unreliable.", "cross_sections": "Missed badly. 30 of 44 got a value. The 16 that release under three times their relaxation energy were off by a median factor of 10, and by up to 10⁵. The other 14 were off by a median factor of about 6,000, and by up to 10¹⁰ or more, nearly all too low, as were all 7 at attractive centres.", "barriers": "Missed. The cross-sections' own had a value for only 11, which missed by 0.02 eV on average, or as much as their size. Of the 16 classical barriers on the curves, 8 were under 0.1 eV, and the rest were 0.12 to 2.3 eV. So a high barrier or a small cross-section here doesn't show that the real capture is slow."}, "known_error": "A random sample, of 69 levels of 25 defects, was repeated in HSE06 in a cell about twice as large, at one k-point. In gaps over 2 eV the levels moved by 0.3% of the gap on average, the relaxation energies by 1.5% of their mean and the barriers by 5% of theirs. In narrower gaps those were 1.3%, 7% and 27%, the last mostly in a few cases. Cross-sections typically moved under twofold, but at worst by over 10⁵ (in Ge). By the later, fuller set of those repeats, about one in nine distances between the minima, and one in seven Huang–Rhys factors, moved by 10% or more. Searching 26 crossings in all coordinates changed their barriers by about 20% of their mean, and lowered 5 by over 0.1 eV. In a small cell, VASP's HSE06 repeated 172 sums of the two relaxation energies to 0.3% of their mean in the wider gaps, and to 0.5% in the narrower. In one more it ended in another electronic state, and was 55% higher. A barrier that rests on an extended curve is rough. Searching 61 defects again, with three times the random moves, found a lower state at 7 of their 183 stable charges (4%).", "definitions": "Q is the mass-weighted distance along the straight line from the higher charge's minimum (x = 0) to the lower's (x = 1). A charge's relaxation energy is its energy at the other's structure above its own minimum. Its phonon energy is from the cell's curvature along Q about that minimum, and its Huang–Rhys factor counts the phonons in its relaxation. A barrier on the curves is the least classical energy at which the two states meet, with the carrier at its band's edge. Tunnelling or a crossing off the line can make a real activation energy far lower, and a repulsive centre's field adds to it. Marcus's is (released − λ)²/4λ, for the mean relaxation energy λ, where the two are within twofold. A capture is inverted if it releases more than the final charge's relaxation energy. Light's energies are vertical ones, between the level and that band's edge. They're given where they lie in the gap and both charges keep the carrier on the defect, and don't show that it glows. A width is at half height, for a Gaussian. It takes one vibration along the line for all those in the cell, and so is narrower than they would give wherever soft and stiff ones both take part. A cross-section is for direct capture by many phonons alone, into one final structure, and is the coefficient over √(3kT/m), with the density-of-states mass. It leaves out capture through excited or hydrogen-like states, other vibrations, Auger capture and light, so a real one can be far larger. The carrier is taken to be in its band, though many oxides trap holes by themselves. A host's atom between the sites, with an empty site beside it, has sometimes just swung aside by about 1 Å, with its bonds whole. A small v is a vacancy.", "notes_with_values_in_HSE06_unless_they_name_another_method": ["Some of these results are doubtful; see the notes after them."], "band_gap_eV": {"HSE06": 5.3, "DD-r²SCAN": 5.59, "HISS": 6.02, "r²SCAN": 4.36}, "level_above_valence_band_eV": {"HSE06": 1.86, "DD-r²SCAN": 2.0, "HISS": 2.16, "r²SCAN": 1.46}, "distance_between_the_minima_u½Å": {"HSE06": 1.21, "DD-r²SCAN": 1.26, "HISS": 1.37, "r²SCAN": 1.13}, "longest_move_of_an_atom_Å": {"HSE06": 0.13, "DD-r²SCAN": 0.13, "HISS": 0.14, "r²SCAN": 0.12}, "states": [{"charge": 0, "net_spin_μB": 1, "structure_in_HSE06": "One As lies 0.45 Å from a 4-fold site of C, with 6 C at 1.89 to 2.26 Å and 1 O at 2.35 Å. One O lies 0.80 Å from a 4-fold site of C, with 2 C at 1.27 to 1.32 Å. A 4-fold site of C is empty, 1.09 Å from the As and 1.42 Å from the O. Those two atoms are 2.35 Å apart. Of the host's other atoms, these have drawn apart: C–C from 1.54 to 2.29 Å.", "relaxation_energy_eV": {"HSE06": 0.27, "DD-r²SCAN": 0.29, "HISS": 0.35, "r²SCAN": 0.23}, "phonon_energy_meV": {"HSE06": 40, "DD-r²SCAN": 40, "HISS": 40, "r²SCAN": 39}, "Huang_Rhys_factor": {"HSE06": 6.7, "DD-r²SCAN": 7.3, "HISS": 8.7, "r²SCAN": 5.8}}, {"charge": -1, "net_spin_μB": 0, "structure_in_HSE06": "One As lies 0.57 Å from a 4-fold site of C, with 6 C at 1.91 to 2.11 Å and 1 O at 2.29 Å. One O lies 0.80 Å from a 4-fold site of C, with 2 C at 1.27 to 1.30 Å. Those two atoms are 2.29 Å apart. Of the host's other atoms, these have drawn apart: C–C from 1.54 to 2.30 Å.", "relaxation_energy_eV": {"HSE06": 0.36, "DD-r²SCAN": 0.39, "HISS": 0.46, "r²SCAN": 0.31}, "phonon_energy_meV": {"HSE06": 47, "DD-r²SCAN": 48, "HISS": 48, "r²SCAN": 47}, "Huang_Rhys_factor": {"HSE06": 7.5, "DD-r²SCAN": 8.2, "HISS": 9.6, "r²SCAN": 6.6}}], "electron_capture": {"reaction": "As_C–O_C(0) + e⁻ → As_C–O_C(-1)", "centre": "neutral", "energy_released_eV": {"HSE06": 3.43, "DD-r²SCAN": 3.58, "HISS": 3.86, "r²SCAN": 2.9}, "barrier_on_the_curves_eV": {"HSE06": "over 2.5", "DD-r²SCAN": "over 2.5", "HISS": "over 2.5", "r²SCAN": "over 2.5"}, "Marcus's_barrier_eV": {"HSE06": "over 2.5", "DD-r²SCAN": "over 2.5", "HISS": "over 2.5", "r²SCAN": "over 2.5"}, "emitted_light_eV": {"HSE06": 3.08, "DD-r²SCAN": 3.19, "HISS": 3.4, "r²SCAN": 2.59}, "its_width_at_0_K_eV": {"HSE06": 0.3, "DD-r²SCAN": 0.32, "HISS": 0.34, "r²SCAN": 0.29}, "absorbed_light_that_frees_the_carrier_eV": {"HSE06": 3.7, "DD-r²SCAN": 3.88, "HISS": 4.21, "r²SCAN": 3.13}, "doubts_on_the_cross_section": "In HSE06 the capture releases over three times its relaxation energy, where one vibration gives far too little, and other routes usually take over.", "direct_multiphonon_cross_section_at_300_K_cm²": {"HSE06": "under 1e-24", "DD-r²SCAN": "under 1e-24", "HISS": "under 1e-24", "r²SCAN": "under 1e-24"}, "in_HSE06": {"coupling_eV_per_u½Å": 0.014, "coupling_taken_at": "As_C–O_C(-1)", "Sommerfeld_factor_at_300_K": 1.0}}, "hole_capture": {"reaction": "As_C–O_C(-1) + h⁺ → As_C–O_C(0)", "centre": "attractive", "energy_released_eV": {"HSE06": 1.86, "DD-r²SCAN": 2.0, "HISS": 2.16, "r²SCAN": 1.46}, "barrier_on_the_curves_eV": {"HSE06": "not found, as the level stops moving", "DD-r²SCAN": "not found, as the level stops moving", "HISS": "not found, as the level stops moving", "r²SCAN": "not found, as the level stops moving"}, "Marcus's_barrier_eV": {"HSE06": 1.93, "DD-r²SCAN": 2.02, "HISS": 1.92, "r²SCAN": 1.31}, "emitted_light_eV": {"HSE06": 1.6, "DD-r²SCAN": 1.71, "HISS": 1.81, "r²SCAN": 1.23}, "its_width_at_0_K_eV": {"HSE06": 0.21, "DD-r²SCAN": 0.22, "HISS": 0.24, "r²SCAN": 0.2}, "absorbed_light_that_frees_the_carrier_eV": {"HSE06": 2.22, "DD-r²SCAN": 2.39, "HISS": 2.62, "r²SCAN": 1.77}, "no_cross_section": "The curves give none."}, "agreement_between_methods": {"the_level_lies": {"in the gap's lower half": "HSE06, DD-r²SCAN, HISS and r²SCAN"}, "the_electron's_capture_is": {"inverted": "HSE06, DD-r²SCAN, HISS and r²SCAN"}, "the_hole's_capture_is": {"inverted": "HSE06, DD-r²SCAN, HISS and r²SCAN"}, "range_of_λ_among_the_hybrids_as_percent_of_its_mean": 25}, "atoms_in_HSE06": {"orbital_that_takes_the_carrier": "By Löwdin's projections at x = 0.5 and one k-point, which can make like atoms differ, it has 26% on C4 (mostly p), 26% on C3 (mostly p), 8% on C5 (mostly p) and 8% on C6 (mostly p), and 6% on the half of the atoms that is furthest from the defect.", "bonds_and_near_distances_that_change_most_Å_from_0_to_-1": ["C4–As1 2.262 → 2.108", "C3–As1 2.262 → 2.108", "C5–As1 1.885 → 1.944", "C6–As1 1.885 → 1.944", "As1–O1 2.347 → 2.290", "C4–C8 1.554 → 1.585"], "columns": "atom | place at x = 0, in Å from the defect's middle | move to x = 1, in Å | moments at x = 0 and 1, in μB", "nearest_atoms": ["As1 | 0.74 -0.74 0.41 | -0.05 0.05 -0.10 | 0.04 0.00", "O1 | -0.87 0.87 -0.15 | -0.03 0.03 0.02 | 0.04 0.00", "C1 | -0.55 0.55 1.04 | -0.01 0.01 0.01 | -0.02 0.00", "C2 | -1.78 1.78 -0.46 | -0.02 0.02 0.00 | 0.00 0.00", "C3 | 1.12 0.80 -1.20 | 0.02 -0.03 0.06 | 0.26 0.00", "C4 | -0.80 -1.12 -1.20 | 0.03 -0.02 0.06 | 0.26 0.00", "C5 | 2.00 -0.02 1.62 | -0.01 -0.01 -0.02 | 0.04 0.00", "C6 | 0.02 -2.00 1.62 | 0.01 0.01 -0.02 | 0.04 0.00", "C7 | 1.96 -1.96 -0.37 | -0.01 0.01 -0.01 | -0.02 0.00", "C8 | -1.65 -0.14 -2.05 | 0.01 -0.01 0.02 | 0.01 0.00"]}, "curves_in_HSE06": {"columns": "x | Q in u½Å | the cell's energy in eV above its own minimum, of As_C–O_C(0) | of As_C–O_C(-1). Brackets mark a point that the curve leaves out, as one charge's electrons are changing their state there or before it, and a dash one that wasn't obtained.", "points": ["-3.03 | -3.67 | 2.599 | 4.710", "-2.22 | -2.69 | 1.399 | 3.140", "-1.46 | -1.77 | 0.602 | 1.918", "-0.71 | -0.87 | 0.143 | 0.987", "0.00 | 0.00 | 0.000 | 0.357", "0.25 | 0.30 | 0.017 | 0.205", "0.50 | 0.61 | 0.068 | 0.094", "0.75 | 0.91 | 0.152 | 0.024", "1.00 | 1.21 | 0.268 | 0.000", "1.61 | 1.95 | 0.677 | 0.155", "2.18 | 2.64 | 1.249 | 0.624", "2.73 | 3.31 | 2.032 | 1.424", "3.28 | 3.97 | (3.085) | 2.625"]}, "host_crystal": {"primitive_cell_Å": ["0.0000 1.7799 -1.7799", "-1.7799 -1.7799 0.0000", "0.0000 1.7799 1.7799"], "supercell_matrix": [[-3, 0, 3], [-3, 0, -3], [-3, -6, -3]], "nearest_image_Å": 10.7, "means_over_directions_in_r²SCAN": {"optical_permittivity": 5.78, "static_permittivity": 5.78}, "masses_of_one_band_and_valley_in_HSE06": {"electron": {"density_of_states": 0.48, "harmonic_mean": 0.37}, "hole": {"density_of_states": 0.61, "harmonic_mean": 0.33}}}, "notes_on_the_results": {"notes_with_values_in_HSE06_unless_they_name_another_method": ["As_C–O_C(0) is never the lowest charge if another defect of the same atoms counts at -1 (a negative U), by at least 0.01 eV: +1 and -1 are equal at 1.88 eV from the valence band's edge.", "In HSE06, DD-r²SCAN, HISS and r²SCAN the level stops moving along the line before it reaches the valence band. An excited state, which an extended curve may follow, or other motions could still take it there, so this doesn't show that holes are captured slowly.", "At the charge 0 the O has left its site for the middle of a C–C bond, and the other guest has moved towards the emptied site, so the pair's name fits poorly.", "At the charge -1 the O has left its site for the middle of a C–C bond, and the other guest has moved towards the emptied site, so the pair's name fits poorly."]}, "run_times": ["HSE06 relaxation and search for lower electronic states in our DFT code, 3 runs (216 atoms): 38 to 39 s each on one H100.", "HSE06 in our DFT code: both charges' relaxations, the points of both curves, and the searches for lower electronic states (216 atoms): 265 s on one H100.", "HSE06 relaxation of the perfect supercell, and band edges in the primitive cell, in our DFT code (216 atoms): 13 s on one H100.", "HSE06 electron–phonon couplings with the band edges in our DFT code (216 atoms): 152 s on one H100.", "DD-r²SCAN in our DFT code: both charges' relaxations, the points of both curves, and the searches for lower electronic states (216 atoms): 347 s on one H100.", "DD-r²SCAN relaxation of the perfect supercell, and band edges in the primitive cell, in our DFT code (216 atoms): 15 s on one H100.", "HISS in our DFT code: both charges' relaxations, the points of both curves, and the searches for lower electronic states (216 atoms): 300 s on one H100.", "HISS relaxation of the perfect supercell, and band edges in the primitive cell, in our DFT code (216 atoms): 24 s on one H100.", "r²SCAN in our DFT code: both charges' relaxations, the points of both curves, and the searches for lower electronic states (216 atoms): 1,493 s on 32 vCPUs (AMD EPYC 9755).", "r²SCAN relaxation of the perfect supercell, and band edges in the primitive cell, in our DFT code (216 atoms): 38 s on 32 vCPUs (Intel Xeon)."]}